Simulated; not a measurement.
{"formula": "AlPO4", "space_group": "P3_121", "property": "point defect", "of": {"defect": "Be on Al's site"}, "method": {"name": "r²SCAN supercell at one k-point, searched from several starting structures in PBEsol, corrected for its size, and set against HSE06's band edges", "program": "VASP 6.6.1, with our DFT code for the band edges and the permittivity, and pydefect 0.10.1 for the correction", "known_error": "Twenty-four acceptors' levels were 0.26 eV from measured ones on average, and mostly too deep, and localised holes were up to 0.8 eV too deep; formation energies were 0.5 eV off for Schottky and Frenkel pairs, nearly all in halides, and a like calculation of neutral oxygen vacancies was 0.8 eV off."}, "notes": ["The remaining notes are on the crystal's structure and ground state.", "The gap in r²SCAN is typically 20 to 30% too narrow, by our tests."], "caution": "Some of these results are doubtful; see the notes after them.", "values": {"host_band_gap_eV": 7.71, "stable_charges": [0, -1], "further_charges_may_be_stable": true, "transition_levels": [{"charges": "0/-1", "above_valence_band_eV": 2.59, "below_conduction_band_eV": 5.12, "kind": "hole localised at the defect"}], "formation_energy_with_fermi_level_at_valence_band_top_eV": {"0": 1.25, "-1": 3.84}, "formation_energy_with_fermi_level_in_mid_gap_eV": -0.01, "growth_for_these_energies": {"favours_the_defect": "most", "chemical_potentials_from_elements_at_0_K_eV": {"Be": -5.23, "Al": -7.41}, "in_equilibrium_with": ["O₂ gas at 1000 K and 1 bar", "solid BeP₂O₆ from the Materials Project", "solid Be₃(PO₄)₂ (structure by analogy)"]}, "unpaired_electrons": {"0": 1, "-1": 0}, "capture_of_a_carrier": {"charge_before": 0, "captures": "electron", "zero_phonon_line_eV": 5.12, "relaxation_energy_eV": 1.58, "mean_phonon_energy_meV": 99, "huang_rhys_factor": 16.0, "classical_barrier_to_nonradiative_capture_eV": 1.98, "emission_peak_if_radiative_eV": 3.54, "emission_width_at_300_K_eV": 0.95}}, "structure": {"cell": {"a": 4.952, "c": 10.972}, "sites": [["Al", "3a", 0.4658, 0, "1/3"], ["P", "3b", 0.4659, 0, "5/6"], ["O", "6c", 0.1229, 0.7069, 0.2694], ["O", "6c", 0.1557, 0.7413, 0.7833]], "relaxed_in": "r²SCAN", "starting_structure": "a measured one from the Crystallography Open Database"}, "ground_state": {"method": "r²SCAN", "program": "our DFT code", "energy_above_hull_meV_per_atom": 0, "magnetic_order": "none"}, "notes_on_the_results": {"notes": ["Charges from +3 to −1 were calculated, in a supercell of 72 atoms whose images lie 9.9 Å apart. There, at one mean-value k-point, away from Γ, VASP relaxed 14 defect structures with PBEsol, and then, with r²SCAN, the best at each charge that the defect held. A relaxation stops, often at its first step in the second functional, once it is predicted to gain under 4 meV more in the first or 8 meV in the second, and that gain is counted. One that runs out of steps may have up to 50 meV left. The size correction (after Kumagai and Oba) uses a static permittivity of 4.5.", "Aligned by the mean electrostatic potential, HSE06's valence-band top lies 0.88 eV below r²SCAN's, and its conduction-band bottom 0.31 eV above r²SCAN's, whose gap is 6.53 eV with the supercell's settings. Unless it is said below, a deep level stays put while those edges move, so its depth changes by that edge's shift.", "At the level (0/−1) the hole is localised on a single O (one with 1 Be and 1 P neighbours). Its energy is taken from the orbital that it empties, in the distorted cell with that orbital filled, since r²SCAN would spread it out, and moves with the valence-band top from r²SCAN to HSE06. It isn't known whether the defect can turn positive, since no starting structure put a second hole into the first one's distortion.", "At a charge of −1, it has 4 O at 1.62 Å, where Al had 4 O at 1.74 Å. At a charge of 0 the defect has the localised hole. 80% of its orbital is on one O, with 8% on another O nearby. The first O's bond to P, of 1.50 Å, lengthens by 0.10 Å, and its bond to Be, of 1.62 Å, lengthens by 0.25 Å.", "At a charge of 0 the defect can capture an electron from the conduction-band bottom, which frees 5.12 eV. The atoms then move, by 1.8 amu^½ Å in mass-weighted distance, and give 1.58 eV to phonons, so the emission peaks at 3.54 eV. Of that relaxation, 0.41 eV is the correction for the cell's size, mostly for the ions' polarisation beyond it. The motion and its forces are only those within the cell. By the forces that set off that motion, the phonons' mean energy is 99 meV, and so the Huang–Rhys factor is 16. That makes the band 0.93 eV wide at half its height in the cold, and 0.95 eV at 300 K. The two states' parabolas cross 2.0 eV up, which is the classical barrier to capture without light. Any error in HSE06's gap passes into these energies. Stiff modes rule the phonons' mean energy, so the Huang–Rhys factor is a lower bound. The electron is taken from its band's edge, though by this method it first traps itself in this crystal, by 0.22 eV, which would lower the zero-phonon line by as much. In our tests in GaN, this method's emission peaks were 0.15 to 0.9 eV too low.", "These further numbers aren't settled. A state at a charge of +1 isn't counted, since this method can't put a further, loosely held hole on the same footing as the trapped first one. If it is counted, then by r²SCAN's own states, at +3, +2, +1, 0 and −1, without the trapped one, (+1/0) lies 0.72 eV above the valence-band top.", "By this method a hole also traps itself in the perfect crystal, by 0.79 eV, so no more than the rest of its depth binds it to the defect.", "O₂ is taken as no richer than at 1000 K and 1 bar, and all else is at 0 K. With the Fermi level less than 3.87 eV below the conduction-band bottom its energy is below zero, so it would form until it had pushed the Fermi level back.", "Only the nearest neighbours are listed, so longer bonds may be left out. HSE06 often makes so wide a gap too narrow, by a few tenths of an eV or, in the widest, by over 2 eV, so levels may lie further from one edge or both than is given, and one just inside the true gap may be missed. The edges' error also passes into the formation energies of charged states, and of those with a shallow or localised carrier."]}, "run_times": {"this_property": ["Our DFT code, r²SCAN single point (18 atoms, 75 k-points): 11 s on 4 vCPUs (AMD EPYC).", "Our DFT code, HSE06 single point with band energies (18 atoms, 36 k-points, bands at 1 k-point): 36 s on 16 vCPUs (AMD EPYC).", "Our DFT code, r²SCAN single point with band energies (18 atoms, 108 k-points, bands at 4 k-points): 8 s on 4 vCPUs (AMD EPYC).", "Our DFT code, r²SCAN DFPT Γ-point phonons, permittivity and Born charges with their ground state (18 atoms, 75 k-points, further k-points of its own for the field's response): 34 s on 16 vCPUs (AMD EPYC).", "pydefect, finite-size charge corrections, 24 runs: 2 to 3 s each on 4 vCPUs (AMD EPYC), summing to 51 s.", "Its runs, timed or not, include those on the perfect crystal, and any on an element, but not those behind its hull of competing phases."]}}